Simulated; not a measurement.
{"formula": "MoSe2", "space_group": "P6_3/mmc", "property": "a dopant's or impurity's charge states, levels and formation energy", "of": {"defect": "Pb on Mo's site"}, "series": ["Guests on Mo's site in MoSe2 (P6_3/mmc)", "Pb on Mo's site in different crystals"], "results": {"r²SCAN+rVV10": {"method": {"name": "r²SCAN+rVV10 supercell at one k-point, searched from several starting structures in PBEsol, corrected for its size, and set against HSE06's band edges, with the energies of the states that are stable or nearly so from a larger supercell of 114 atoms at four k-points", "program": "VASP 6.6.1 for the supercells and the alignment of the band edges, and our DFT code for the host's permittivities, gap in HSE06 and competing phases, with our own scripts for the search, the relaxations and the size correction", "known_error": "As it's run here, against 16 measured levels of s and p elements on a site (12 in Si or Ge), this method was 0.09 eV off on average, or 7% of the gap (34% at worst), where guessing mid-gap is 31% off. That passed our mark. It gave no value for 2 more. The tests of the method as it's run here weren't blind: the calculation, and our rules for which values count, were refined after results on those cases had been seen, though nothing was fitted to them. Formation energies were checked only for 8 interstitial 3d metals in Si, and were 0.43 eV (16%) from measured ones on average, and mostly too low.", "formation_energies": "They are VASP's, all lowered by 0.03 eV, which is our DFT code's difference from it on single points at a charge of −1, each with its own elements. That is because VASP's PAW files here are lighter."}, "values": {"host_band_gap_in_HSE06_eV": 1.39, "stable_charges": [1, 0, -1, -2], "transition_levels": [{"charges": "+1/0", "above_valence_band_eV": 0.16, "below_conduction_band_eV": 1.23}, {"charges": "0/-1", "above_valence_band_eV": 0.52, "below_conduction_band_eV": 0.88}, {"charges": "-1/-2", "above_valence_band_eV": 0.87, "below_conduction_band_eV": 0.53}], "formation_energy_with_fermi_level_at_valence_band_top_eV": {"+2": 4.66, "+1": 4.21, "0": 4.37, "-1": 4.89, "-2": 5.75, "-3": 7.61}, "formation_energy_with_fermi_level_in_mid_gap_eV": 4.19, "growth_for_these_energies": {"favours_the_defect": "most", "chemical_potentials_from_elements_at_0_K_eV": {"Pb": -1.33, "Mo": -2.27}, "in_equilibrium_with": ["elemental Se", "solid PbSe from the Materials Project"]}, "unpaired_electrons": {"+1": 1, "0": 2, "-1": 1, "-2": 0}, "capture_of_a_carrier": {"charge_before": -2, "captures": "hole", "zero_phonon_line_eV": 0.87, "relaxation_energy_eV": 0.05, "mean_phonon_energy_meV": null, "huang_rhys_factor": null, "classical_barrier_to_nonradiative_capture_eV": null, "emission_peak_if_radiative_eV": 0.82, "emission_width_at_300_K_eV": 0.12}, "further_charges_may_be_stable": true}, "bader_charges": {"method": "Bader's partition of r²SCAN+rVV10's density in our DFT code, on VASP's structures and spins, in units of e. They are usually much smaller than formal charges.", "by_the_cell's_charge": {"+1": {"guest": 0.96, "atom_that_it_replaces": 1.07, "nearest_neighbours": [{"element": "Se", "count": 6, "mean_charge": -0.5, "in_the_perfect_crystal": -0.53}]}, "0": {"guest": 0.96, "atom_that_it_replaces": 1.07, "nearest_neighbours": [{"element": "Se", "count": 6, "mean_charge": -0.53, "in_the_perfect_crystal": -0.53}]}, "−1": {"guest": 0.96, "atom_that_it_replaces": 1.07, "nearest_neighbours": [{"element": "Mo", "count": 1, "mean_charge": 1.03, "in_the_perfect_crystal": 1.07}, {"element": "Se", "count": 6, "mean_charge": -0.57, "in_the_perfect_crystal": -0.53}]}, "−2": {"guest": 0.94, "atom_that_it_replaces": 1.07, "nearest_neighbours": [{"element": "Mo", "count": 2, "mean_charge": 1.01, "in_the_perfect_crystal": 1.07}, {"element": "Se", "count": 6, "mean_charge": -0.59, "in_the_perfect_crystal": -0.53}]}}}, "second_code": {"method": "Our DFT code repeated the stable states in r²SCAN+rVV10 as single points on VASP's structures and spins, with its own PAW files and its own energies of the elements. It then searched each for a lower electronic state, with the spin free and the atoms held. The structures, the band edges, any change in a larger supercell and any hydrogen-like estimate are taken from the first calculation, so those aren't checked.", "levels_above_valence_band": {"(+1/0)": {"VASP_eV": 0.16, "dft_eV": 0.16, "difference_as_percent_of_the_gap": 0.1}, "(0/−1)": {"VASP_eV": 0.52, "dft_eV": 0.53, "difference_as_percent_of_the_gap": 0.6}, "(−1/−2)": {"VASP_eV": 0.87, "dft_eV": 0.88, "difference_as_percent_of_the_gap": 0.6}}, "formation_energy_from_the_elements_in_mid_gap": {"VASP_eV": 5.15, "dft_eV": 5.12, "difference_as_percent": -0.5}, "search_by_charge": {"+1": "It found no state more than 0.05 eV lower.", "0": "It found no state more than 0.05 eV lower.", "−1": "It found no state more than 0.05 eV lower.", "−2": "It found no state more than 0.05 eV lower."}}, "g0w0": {"method": "Our DFT code ran G₀W₀ from r²SCAN, without spin–orbit coupling, on the host's own cell, with a k-mesh of 5×5×2, and on the defect's closed shells, with the supercell's 54 sites and one k-point. A closed shell's quasiparticle gives the level with the atoms held, and our own code corrects that for the cell's size, taking its charge as a point. It also adds the change that treating the layers as dielectric slabs makes to r²SCAN+rVV10's level in that cell. VASP's energy of the relaxation that follows is added where an electron leaves, and subtracted where one arrives. A level that takes several electrons at once is the mean of its steps. These levels weren't converged in the cell's size or checked against measurements, and a d or f level can depend strongly on the functional from which G₀W₀ starts.", "host's_gap_eV": 1.3, "levels": {"(−1/−2)": {"r²SCAN+rVV10's_level_as_percent_of_HSE06's_gap": 62, "G₀W₀'s_level_above_its_valence_band_eV": 0.87, "as_percent_of_its_gap": 67, "steps": [{"from_charge": -2, "to_charge": -1, "G₀W₀'s_level_with_the_atoms_held_eV": 0.99, "r²SCAN+rVV10's_relaxation_energy_eV": 0.05, "change_in_a_larger_supercell_eV": -0.17}]}}}}, "HSE06": {"method": {"name": "HSE06 supercell at one k-point, with the atoms relaxed from where r²SCAN+rVV10 left them after a search in PBEsol, and also from where the other hybrid did, and corrected for its size, with r²SCAN+rVV10's changes of energy in a larger supercell of 114 atoms at four k-points", "program": "Our DFT code, after the semilocal runs in VASP 6.6.1, with our own scripts for the search, the relaxations and the size correction", "known_error": "As it's run here, against 18 measured levels of s and p elements on a site (13 in Si or Ge), this method was 0.08 eV off on average, or 9% of the gap (36% at worst), and mostly too high, where guessing mid-gap is 32% off. That passed our mark. The tests of the method as it's run here weren't blind: the calculation, and our rules for which values count, were refined after results on those cases had been seen, though nothing was fitted to them."}, "values": {"host_band_gap_eV": 1.41, "stable_charges": [1, 0, -1, -2], "transition_levels": [{"charges": "+1/0", "above_valence_band_eV": 0.07, "below_conduction_band_eV": 1.34}, {"charges": "0/-1", "above_valence_band_eV": 0.45, "below_conduction_band_eV": 0.96}, {"charges": "-1/-2", "above_valence_band_eV": 0.83, "below_conduction_band_eV": 0.58}], "capture_of_a_carrier": {"charge_before": -2, "captures": "hole", "zero_phonon_line_eV": 0.83, "relaxation_energy_eV": 0.06, "mean_phonon_energy_meV": null, "huang_rhys_factor": null, "classical_barrier_to_nonradiative_capture_eV": null, "emission_peak_if_radiative_eV": 0.77, "emission_width_at_300_K_eV": 0.13}}}, "DD-RSH-CAM": {"method": {"name": "DD-RSH-CAM supercell at one k-point, with the atoms relaxed from where r²SCAN+rVV10 left them after a search in PBEsol, and also from where the other hybrid did, and corrected for its size, with r²SCAN+rVV10's changes of energy in a larger supercell of 114 atoms at four k-points", "program": "Our DFT code, after the semilocal runs in VASP 6.6.1, with our own scripts for the search, the relaxations and the size correction", "known_error": "As it's run here, against 16 measured levels of s and p elements on a site (13 in Si or Ge), this method was 0.10 eV off on average, or 10% of the gap (42% at worst), and mostly too high, where guessing mid-gap is 31% off. That passed our mark. It gave no value for 2 more. The tests of the method as it's run here weren't blind: the calculation, and our rules for which values count, were refined after results on those cases had been seen, though nothing was fitted to them."}, "values": {"host_band_gap_eV": 1.38, "stable_charges": [1, 0, -1, -2], "transition_levels": [{"charges": "+1/0", "above_valence_band_eV": 0.08, "below_conduction_band_eV": 1.3}, {"charges": "0/-1", "above_valence_band_eV": 0.44, "below_conduction_band_eV": 0.94}, {"charges": "-1/-2", "above_valence_band_eV": 0.82, "below_conduction_band_eV": 0.57}], "capture_of_a_carrier": {"charge_before": -2, "captures": "hole", "zero_phonon_line_eV": 0.82, "relaxation_energy_eV": 0.04, "mean_phonon_energy_meV": null, "huang_rhys_factor": null, "classical_barrier_to_nonradiative_capture_eV": null, "emission_peak_if_radiative_eV": 0.77, "emission_width_at_300_K_eV": 0.11}}}}, "agreement": "The functionals r²SCAN+rVV10, HSE06 and DD-RSH-CAM agree that this defect can turn positive (a donor level) or negative (an acceptor level), and that it is stable at a charge of +1, 0, −1 and −2. A level counts here however deep it is, and needn't dope the crystal. Further charges may be stable in r²SCAN+rVV10. Of the levels that can be compared, (+1/0) differs most: r²SCAN+rVV10, HSE06 and DD-RSH-CAM put it 12%, 5% and 6% of the way up their gaps, and differ by 7% of the gap. These results aren't independent: the hybrids start from r²SCAN+rVV10's structures and spins, or from each other's, and try no other charge, and r²SCAN+rVV10 takes HSE06's band edges.", "formation_energy_from_the_elements_in_mid_gap": {"about": "The guest comes from its element at 0 K, and any atom that it replaces returns to its own, so no compound limits their chemical potentials. The Fermi level is in the middle of HSE06's gap, and each method has its own lowest charge there. The elements have r²SCAN's structures and magnetic orders in each method, but for weak moments and moves worth under 0.05 eV, and any change that r²SCAN found in a larger supercell is added in each. Unless it's noted otherwise, the r²SCAN and rev-vdW-DF2 values are VASP's, shifted by our DFT code's difference from it on single points in r²SCAN. The HSE06 value comes from the same code and supercells as its levels, with no dispersion forces. The rev-vdW-DF2 value comes from single points in VASP on r²SCAN's structures and spins, at each charge within 0.5 eV of the lowest in r²SCAN. HSE06's and rev-vdW-DF2's formation energies haven't been checked against measurements. HSE06's value rests on elemental Mo, and a hybrid is poorly suited to a metal with partly filled d bands.", "r²SCAN+rVV10": {"program": "VASP, shifted towards our DFT code", "charge": -1, "energy_eV": 5.12}, "HSE06": {"program": "our DFT code", "charge": -1, "energy_eV": 5.31, "by_charge_with_fermi_level_at_valence_band_top_eV": {"+1": 5.49, "0": 5.57, "−1": 6.02, "−2": 6.85}}, "rev-vdW-DF2": {"program": "VASP, shifted towards our DFT code", "charge": -1, "energy_eV": 5.01}, "agreement": {"on_the_sign": "they agree", "spread_eV": 0.3, "spread_as_percent_of_the_mean_size": 6}}, "explaining_quantities": {"about": "These are for the first supercell, and the charges that came out stable, except those whose energy is only an estimate. Each functional relaxes from the last one's structure, and stops once it's predicted to gain under 8 meV more (16 in r²SCAN, after its first step), so distances may be a few hundredths of an Å off its own minimum, or still the last one's. One k-point can split bonds that should be equal, by as much as 6% for a soft centre in a narrow gap, and so a splitting of that size doesn't show a real distortion. A guest's move off its site may be false too. Orbitals are Kohn–Sham ones at the supercell's one k-point, which misses the band edges, and count from that functional's own valence-band top with no correction for the cell's charge, so they aren't transition levels. The nearest atoms needn't all be bonded.", "host_band_edges_on_r²SCAN+rVV10's_structure_with_the_mean_potentials_aligned": {"r²SCAN+rVV10": {"valence_band_top_eV": 0.0, "conduction_band_bottom_eV": 0.98}, "HSE06": {"valence_band_top_eV": -0.24, "conduction_band_bottom_eV": 1.15}}, "host_static_permittivity_in_r²SCAN_principal_values": [6.8, 16.4, 16.4], "r²SCAN+rVV10": {"moments_and_shares": "within VASP's atomic spheres", "nearest_atoms_of_the_replaced_atom_Å": {"Se": [2.52, 2.52, 2.53, 2.53, 2.53, 2.53]}, "by_charge": {"+1": {"nearest_atoms_Å": {"Se": [2.71, 2.72, 2.72, 2.73, 2.75, 2.76], "Mo": [3.35, 3.37]}, "guest_off_its_site_Å": 0.08, "largest_move_of_a_host_atom_Å": 0.26, "the_cell's_moment_μB": 1, "moment_on_the_guest_μB": 0.01, "highest_filled_orbital": {"eV": -0.3, "percent_on_the_guest": 0}, "lowest_empty_orbital": {"eV": -0.04, "percent_on_the_guest": 2}}, "0": {"nearest_atoms_Å": {"Se": [2.71, 2.71, 2.72, 2.72, 2.74, 2.74], "Mo": [3.37, 3.38]}, "guest_off_its_site_Å": 0.08, "largest_move_of_a_host_atom_Å": 0.24, "the_cell's_moment_μB": 2, "moment_on_the_guest_μB": 0.01, "highest_filled_orbital": {"eV": -0.03, "percent_on_the_guest": 2}, "lowest_empty_orbital": {"eV": 0.38, "percent_on_the_guest": 2}}, "-1": {"nearest_atoms_Å": {"Se": [2.69, 2.7, 2.7, 2.7, 2.76, 2.77], "Mo": [3.28, 3.29]}, "guest_off_its_site_Å": 0.14, "largest_move_of_a_host_atom_Å": 0.24, "the_cell's_moment_μB": 1, "moment_on_the_guest_μB": 0.01, "highest_filled_orbital": {"eV": 0.45, "percent_on_the_guest": 1}, "lowest_empty_orbital": {"eV": 0.73, "percent_on_the_guest": 3}}, "-2": {"nearest_atoms_Å": {"Se": [2.7, 2.7, 2.71, 2.71, 2.75, 2.75], "Mo": [3.25, 3.25]}, "guest_off_its_site_Å": 0.2, "largest_move_of_a_host_atom_Å": 0.28, "the_cell's_moment_μB": 0, "highest_filled_orbital": {"eV": 0.7, "percent_on_the_guest": 2}, "lowest_empty_orbital": {"eV": 1.19, "percent_on_the_guest": 11}}}}, "HSE06": {"moments_and_shares": "Hirshfeld's and Voronoi's, in our DFT code", "nearest_atoms_of_the_replaced_atom_Å": {"Se": [2.51, 2.51, 2.51, 2.51, 2.52, 2.52]}, "by_charge": {"+1": {"nearest_atoms_Å": {"Se": [2.71, 2.72, 2.72, 2.73, 2.74, 2.75], "Mo": [3.36, 3.38]}, "guest_off_its_site_Å": 0.07, "largest_move_of_a_host_atom_Å": 0.27, "the_cell's_moment_μB": 1, "moment_on_the_guest_μB": 0.03, "highest_filled_orbital": {"eV": -0.32, "percent_on_the_guest": 0}, "lowest_empty_orbital": {"eV": 0.34, "percent_on_the_guest": 3}}, "0": {"nearest_atoms_Å": {"Se": [2.71, 2.71, 2.71, 2.71, 2.73, 2.73], "Mo": [3.38]}, "guest_off_its_site_Å": 0.07, "largest_move_of_a_host_atom_Å": 0.25, "the_cell's_moment_μB": 2, "moment_on_the_guest_μB": 0.05, "highest_filled_orbital": {"eV": -0.09, "percent_on_the_guest": 3}, "lowest_empty_orbital": {"eV": 0.79, "percent_on_the_guest": 3}}, "-1": {"nearest_atoms_Å": {"Se": [2.68, 2.69, 2.69, 2.69, 2.76, 2.76], "Mo": [3.3, 3.3]}, "guest_off_its_site_Å": 0.14, "largest_move_of_a_host_atom_Å": 0.25, "the_cell's_moment_μB": 1, "moment_on_the_guest_μB": 0.03, "highest_filled_orbital": {"eV": 0.43, "percent_on_the_guest": 3}, "lowest_empty_orbital": {"eV": 1.19, "percent_on_the_guest": 4}}, "-2": {"nearest_atoms_Å": {"Se": [2.69, 2.69, 2.69, 2.69, 2.74, 2.74], "Mo": [3.26, 3.26]}, "guest_off_its_site_Å": 0.19, "largest_move_of_a_host_atom_Å": 0.28, "the_cell's_moment_μB": 0, "highest_filled_orbital": {"eV": 0.78, "percent_on_the_guest": 3}, "lowest_empty_orbital": {"eV": 1.61, "percent_on_the_guest": 0}}}}, "DD-RSH-CAM": {"moments_and_shares": "Hirshfeld's and Voronoi's, in our DFT code", "nearest_atoms_of_the_replaced_atom_Å": {"Se": [2.51, 2.51, 2.52, 2.52, 2.52, 2.52]}, "by_charge": {"+1": {"nearest_atoms_Å": {"Se": [2.72, 2.72, 2.73, 2.74, 2.75, 2.76], "Mo": [3.36, 3.38]}, "guest_off_its_site_Å": 0.07, "largest_move_of_a_host_atom_Å": 0.27, "the_cell's_moment_μB": 1, "moment_on_the_guest_μB": 0.03, "highest_filled_orbital": {"eV": -0.3, "percent_on_the_guest": 0}, "lowest_empty_orbital": {"eV": 0.37, "percent_on_the_guest": 3}}, "0": {"nearest_atoms_Å": {"Se": [2.71, 2.71, 2.72, 2.72, 2.74, 2.74], "Mo": [3.38, 3.39]}, "guest_off_its_site_Å": 0.07, "largest_move_of_a_host_atom_Å": 0.26, "the_cell's_moment_μB": 2, "moment_on_the_guest_μB": 0.05, "highest_filled_orbital": {"eV": -0.08, "percent_on_the_guest": 3}, "lowest_empty_orbital": {"eV": 0.79, "percent_on_the_guest": 3}}, "-1": {"nearest_atoms_Å": {"Se": [2.69, 2.69, 2.7, 2.7, 2.76, 2.76], "Mo": [3.3, 3.3]}, "guest_off_its_site_Å": 0.14, "largest_move_of_a_host_atom_Å": 0.26, "the_cell's_moment_μB": 1, "moment_on_the_guest_μB": 0.03, "highest_filled_orbital": {"eV": 0.38, "percent_on_the_guest": 2}, "lowest_empty_orbital": {"eV": 1.19, "percent_on_the_guest": 4}}, "-2": {"nearest_atoms_Å": {"Se": [2.7, 2.7, 2.7, 2.7, 2.74, 2.75], "Mo": [3.28, 3.28]}, "guest_off_its_site_Å": 0.18, "largest_move_of_a_host_atom_Å": 0.28, "the_cell's_moment_μB": 0, "highest_filled_orbital": {"eV": 0.68, "percent_on_the_guest": 2}, "lowest_empty_orbital": {"eV": 1.6, "percent_on_the_guest": 1}}}}}, "structure": {"host": {"relaxed_in": "r²SCAN+rVV10", "relaxed_by": "our DFT code", "cell": {"a": 3.305, "c": 13.093}, "sites": [["Mo", "2c", "1/3", "2/3", 0.25], ["Se", "4f", "1/3", "2/3", 0.6234]], "starting_structure": "a calculated one from the Materials Project"}, "defect_in_r²SCAN+rVV10": {"supercell_vectors_Å": [[9.916, 0.0, 0.0], [4.958, 8.588, 0.0], [0.0, 0.0, 13.093]], "the_16_nearest_atoms_from_the_guest_by_charge_Å": {"+1": [["Se", -0.1, 2.11, 1.7], ["Se", -0.1, 2.1, -1.73], ["Se", 1.78, -1.15, 1.71], ["Se", 1.77, -1.15, -1.74], ["Se", -1.87, -1.09, 1.69], ["Se", -1.86, -1.08, -1.72], ["Mo", 3.35, -0.09, -0.02], ["Mo", 1.6, 2.96, -0.02], ["Mo", -3.46, -0.07, -0.02], ["Mo", -1.78, 2.99, -0.02], ["Mo", -1.8, -2.98, -0.02], ["Mo", 1.7, -3.04, -0.02], ["Se", 3.23, 1.86, 1.61], ["Se", 3.23, 1.86, -1.65], ["Se", -0.06, -3.84, 1.63], ["Se", -3.36, 1.86, 1.63]], "0": [["Se", -0.08, 2.09, 1.72], ["Se", -0.08, 2.1, -1.72], ["Se", 1.77, -1.13, -1.72], ["Se", 1.77, -1.13, 1.72], ["Se", -1.85, -1.08, -1.7], ["Se", -1.85, -1.08, 1.7], ["Mo", 1.6, 2.96, 0.0], ["Mo", 3.37, -0.11, 0.0], ["Mo", -1.75, 2.95, 0.0], ["Mo", 1.68, -3.01, 0.0], ["Mo", -3.47, -0.08, 0.0], ["Mo", -1.79, -2.99, 0.0], ["Se", 3.22, 1.85, -1.62], ["Se", 3.22, 1.85, 1.63], ["Se", -3.35, 1.86, 1.64], ["Se", -3.35, 1.86, -1.64]], "-1": [["Se", -0.15, 2.06, 1.73], ["Se", -0.15, 2.06, -1.73], ["Se", 1.71, -1.17, -1.74], ["Se", 1.71, -1.17, 1.73], ["Se", -1.9, -1.1, 1.68], ["Se", -1.9, -1.1, -1.68], ["Mo", 3.28, -0.09, 0.0], ["Mo", 1.56, 2.89, 0.0], ["Mo", -1.8, 2.93, 0.0], ["Mo", 1.64, -3.03, 0.0], ["Mo", -3.53, -0.1, 0.0], ["Mo", -1.85, -3.01, 0.0], ["Se", 3.18, 1.84, 1.64], ["Se", 3.18, 1.84, -1.64], ["Se", -3.41, 1.83, 1.64], ["Se", -0.12, -3.87, 1.64]], "-2": [["Se", -0.2, 2.05, 1.74], ["Se", 1.67, -1.2, -1.75], ["Se", 1.68, -1.21, 1.75], ["Se", -0.2, 2.06, -1.75], ["Se", -1.91, -1.1, -1.65], ["Se", -1.91, -1.1, 1.65], ["Mo", 3.25, -0.15, 0.0], ["Mo", 1.49, 2.89, 0.0], ["Mo", 1.57, -3.03, 0.0], ["Mo", -1.83, 2.88, 0.0], ["Mo", -1.88, -3.03, 0.0], ["Mo", -3.58, -0.12, 0.0], ["Se", 3.11, 1.8, 1.63], ["Se", 3.11, 1.79, -1.64], ["Se", -3.46, 1.82, 1.63], ["Se", -3.46, 1.82, -1.64]]}}}, "notes": {"on all the methods": ["Charges from +2 to −4 were calculated, in a supercell of 54 atoms whose images lie 9.9 Å apart. There, at one mean-value k-point, away from Γ, VASP relaxed 55 defect structures with PBEsol, and then, with r²SCAN+rVV10, the best at each charge that the defect held. A relaxation stops, often at its first step in the second functional, once it is predicted to gain under 4 meV more in the first or 8 meV in the second (16 after its first step), and that gain is counted. One that runs out of steps may have up to 50 meV left. The size correction (after Kumagai and Oba) uses a static permittivity of 6.8 to 16.4 by axis. That correction takes the crystal as uniform, and served for the search's comparisons of sites, structures and spins in PBEsol and r²SCAN+rVV10, and for relaxation energies. For the formation energies and levels it was then replaced, in each functional and supercell, by a like correction for a Gaussian charge in a stack of dielectric slabs, one for each layer, with 0.6 Å of vacuum between them and the same overall permittivities. That includes a dipole across the nearest gap between layers, whose size was matched to the far atoms' potentials. None of the tests against measurements used the slabs. Of the structures in PBEsol, 24 began from random distortions, at charges of +2, +1, 0, −1, −2 and −3. Where PBEsol left other forms near the best there, the lowest few were relaxed in r²SCAN+rVV10 too. That stage found no clearly lower state that is counted.", "Each layer's mean position in its plane was held, since in a supercell one defect can make whole layers slide, as it couldn't in a large crystal. Spin–orbit coupling is left out, and could move a level in the 6p shell of Pb by half an eV or more, though hardly one in its 6s shell.", "An electron that might trap itself beside it wasn't sought.", "Only the nearest neighbours are listed, so longer bonds may be left out.", "Every value leaves out spin–orbit coupling, which in r²SCAN+rVV10 hardly changes the host's gap.", "The host was relaxed with its symmetry kept. On a coarser k-mesh that both codes took, VASP's gap with the supercell's PAW files differs from our DFT code's in HSE06 by −0.001 eV (−0.1%), and in DD-RSH-CAM by +0.014 eV (+1.0%).", "DD-RSH-CAM's share of exact exchange comes from the electronic permittivity in r²SCAN, and wasn't made self-consistent. Fitted to the screening in the random-phase approximation on r²SCAN's bands, its inverse range is 1.35 Å⁻¹.", "The search can still miss a lower structure. In 91 settled defects of a random sample, twelve further random starting structures at each charge that they held lowered the least energy at some Fermi level by over 0.1 eV in 11, in r²SCAN's first supercell. The median of those falls was 0.4 eV (17% of the gap), and the largest 1.9 eV. Counting unstable charges too, 27 of 424 states fell by over 0.1 eV. This record's values include no such further random structures.", "To scale any error here, 0.1 eV is 7.2% of this crystal's gap in HSE06. The tests and other runs of ours that the methods' notes cite mostly used earlier builds of the programs."], "on r²SCAN+rVV10": ["At a charge of −4, HSE06's search found another spin lower, by up to 0.22 eV. That may not have been run or counted in r²SCAN, so its energy there may be too high, and a level wrong or missing.", "Aligned by the mean electrostatic potential, HSE06's valence-band top lies 0.24 eV below r²SCAN+rVV10's, and its conduction-band bottom 0.18 eV above r²SCAN+rVV10's, whose gap is 0.98 eV with the supercell's settings. Unless it is said below, a deep level stays put while those edges move, so its depth changes by that edge's shift.", "With r²SCAN+rVV10, VASP also relaxed the states that are stable or nearly so in a larger supercell, of 114 atoms whose images lie 14.4 Å apart, and corrected them likewise. That changed their energies by +0.13 eV at +2, −0.15 eV at +1, −0.19 eV at 0, −0.37 eV at −1 and −0.55 eV at −2. In that cell they and the perfect crystal were last relaxed with four k-points in place of one, which by itself changed their energies by up to 0.02 eV. But at +2 the run with four can't be used, as it didn't finish, moved the far atoms too or brought one of the defect's levels into a band. So the energy there is less sure, and takes that change from the nearest charge that has its own. The results include those changes, while the structures and the relaxation that follows a capture are the first cell's. Any other charge takes the change of the nearest one that was repeated. Counting from the valence-band top, the first cell alone gave (+1/0) at 0.21 eV; (0/−1) at 0.69 eV; (−1/−2) at 1.04 eV. A still larger cell might move (0/−1), (−1/−2) and the formation energy by up to as much again, either way.", "At a charge of 0, with two unpaired electrons and 71% of the atoms' spin on four Mo, it has 6 Se at 2.71 to 2.74 Å, where Mo had 6 Se at 2.53 Å. At a charge of −1, with one unpaired electron and 63% of the atoms' spin on two Mo, it has 6 Se at 2.69 to 2.77 Å and 1 Mo at 3.28 Å, where Mo had 6 Se at 2.53 Å and 1 Mo at 3.31 Å. At a charge of +1, with one unpaired electron and 56% of the atoms' spin on three Mo, it has 6 Se at 2.71 to 2.76 Å, where Mo had 6 Se at 2.53 Å. At a charge of −2, it has 6 Se at 2.70 to 2.75 Å and 2 Mo at 3.25 Å, where Mo had 6 Se at 2.53 Å and 2 Mo at 3.31 Å.", "At a charge of −2 the defect can capture a hole from the valence-band top, which frees 0.87 eV. The atoms then move, by 1.7 amu^½ Å in mass-weighted distance, and give 0.05 eV to phonons, so the emission peaks at 0.82 eV. They relax too little within the cell for the phonons' energy to be told from noise, but by a classical estimate the band is 0.12 eV wide at half its height at 300 K. As it came, that energy is 21 meV, for a Huang–Rhys factor of 2.5, which is only for information. The two states' parabolas cross 3.2 eV up, which is the classical barrier to capture without light. Any error in HSE06's gap passes into these energies. With so little relaxation the barrier can't be told from noise either. In our tests of an earlier version of this method in GaN, emission peaks were 0.15 to 0.9 eV too low, or 4 to 26% of its gap. This capture's relaxation rests on one k-point in the first supercell, and has no usable check on more. ", "With the Fermi level at the valence-band top, the formation energy is 9.68 eV at a charge of −4. By these runs that charge is never stable, and in a larger cell the defect may not keep it.", "At a charge of +2 and −3, where it isn't stable, the last carriers may be the band's own, which only so small a cell holds near the defect. The level (+1/0) lies inside r²SCAN's own valence band, and would leave the gap if it moved with that edge to HSE06's.", "The chemical potentials rest on energies at 0 K in r²SCAN+rVV10, by our DFT code, of the elements, the host and any competing phases, each relaxed within its symmetry and searched for lower magnetic states in small cells. Those phases were picked from lists of known and predicted crystals by earlier calculations and learned potentials' estimates, so one may have been missed. Unmeasured cells that seem to be only the host with a little of the guest weren't counted."], "on HSE06": ["Our DFT code then relaxed the perfect cell and ten of the defect's structures in HSE06, on the same lattice but without dispersion forces. The perfect cell's atoms moved by up to 0.02 Å, which gained 0.16 eV, and the defect's structures were given the same moves beforehand. The valence-band top and the gap of 1.41 eV are HSE06's by our DFT code for the crystal's own cell, whose atoms were relaxed likewise, but on a k-mesh and with its symmetry kept. That widened the gap by 0.02 eV.", "At each structure's end our DFT code searched for a lower electronic state, with the net spin free. The atoms were held in that search, so it can miss a state that is lower only once they have moved. At a charge of −4 the state that counts is that search's, with two unpaired electrons, and lies 0.22 eV below the state with no net spin from which the search began, which is part of its gain on relaxing.", "At a charge of −2 the defect was also relaxed from the structure and spin that it has in DD-RSH-CAM, which gave no clearly lower state that it holds tightly.", "With r²SCAN+rVV10, VASP also relaxed the states that are stable or nearly so in a larger supercell, of 114 atoms whose images lie 14.4 Å apart, and corrected them likewise. That changed their energies by +0.13 eV at +2, −0.15 eV at +1, −0.19 eV at 0, −0.37 eV at −1 and −0.55 eV at −2. In that cell they and the perfect crystal were last relaxed with four k-points in place of one, which by itself changed their energies by up to 0.02 eV. But at +2 the run with four can't be used, as it didn't finish, moved the far atoms too or brought one of the defect's levels into a band. So the energy there is less sure, and takes that change from the nearest charge that has its own. HSE06 wasn't run in that cell, and its energies at those charges are given the same changes. A still larger cell might move a level by up to as much again, either way. Any other charge takes the change of the nearest one that was repeated.", "As the Fermi level rises through the gap, the defect's charge goes from +1 to 0, then −1, then −2. (+1/0) lies 0.07 eV above the valence-band top and 1.34 eV below the conduction-band bottom. (0/−1) lies 0.45 eV above the valence-band top and 0.96 eV below the conduction-band bottom. (−1/−2) lies 0.83 eV above the valence-band top and 0.58 eV below the conduction-band bottom.", "Counting from the valence-band top, the study from r²SCAN+rVV10's energies, in HSE06's gap of 1.39 eV on r²SCAN's structure, has (+1/0) at 0.16 eV; (0/−1) at 0.52 eV; (−1/−2) at 0.87 eV.", "At a charge of 0, with two unpaired electrons and 67% of the atoms' spin on four Mo, it has 6 Se at 2.71 to 2.73 Å, where Mo had 6 Se at 2.51 Å. At a charge of +1, with one unpaired electron and 79% of the atoms' spin on six Mo, it has 6 Se at 2.71 to 2.75 Å, where Mo had 6 Se at 2.51 Å. At a charge of −1, with one unpaired electron and 75% of the atoms' spin on four Mo, it has 6 Se at 2.68 to 2.76 Å, where Mo had 6 Se at 2.51 Å. At a charge of −2, it has 6 Se at 2.69 to 2.74 Å and 2 Mo at 3.26 Å, where Mo had 6 Se at 2.51 Å and 2 Mo at 3.31 Å.", "The defect's own relaxation in HSE06 gained 0.02 eV at +2, 0.01 eV at +1, 0.01 eV at 0, 0.01 eV at −1, 0.01 eV at −2, 0.01 eV at −3 and 0.22 eV at −4.", "At a charge of −2 the defect can capture a hole from the valence-band top, which frees 0.83 eV. The atoms then move, by 1.6 amu^½ Å in mass-weighted distance, and give 0.06 eV to phonons, so the emission peaks at 0.77 eV. They relax too little within the cell for the phonons' energy to be told from noise, but by a classical estimate the band is 0.13 eV wide at half its height at 300 K. As it came, that energy is 22 meV, for a Huang–Rhys factor of 2.9, which is only for information. The two states' parabolas cross 2.3 eV up, which is the classical barrier to capture without light. Any error in HSE06's gap passes into these energies. With so little relaxation the barrier can't be told from noise either. This hybrid's light, as it's calculated here, wasn't checked against measurement. This capture's relaxation rests on one k-point in the first supercell, and has no usable check on more. ", "The level (+1/0) lies so near the valence-band top that the charge +1 may not be stable."], "on DD-RSH-CAM": ["Our DFT code then relaxed the perfect cell and eleven of the defect's structures in DD-RSH-CAM, on the same lattice but without dispersion forces. The perfect cell's atoms moved by up to 0.02 Å, which gained 0.14 eV, and the defect's structures were given the same moves beforehand. The valence-band top and the gap of 1.38 eV are DD-RSH-CAM's by our DFT code for the crystal's own cell, whose atoms were relaxed likewise, but on a k-mesh and with its symmetry kept. That widened the gap by 0.02 eV. DD-RSH-CAM's share of exact exchange falls from 100% at short range to 8% at long range, which is the inverse of the crystal's electronic permittivity, and is half way between at 0.4 Å. Where a band edge is made of d levels whose shell isn't full, DD-RSH-CAM's gap can be far too wide: by 1 to 3 eV in the monoxides from MnO to NiO (Liu et al., 2020, J. Phys.: Condens. Matter 32, 015502). In our tests it is 0.7 eV too wide in TiO₂, whose shell is empty, and in LiCoO₂, whose cobalt has no moment, it is 6.5 eV where HSE06 gives 4.2.", "At each structure's end our DFT code searched for a lower electronic state, with the net spin free. The atoms were held in that search, so it can miss a state that is lower only once they have moved. At a charge of −2 the state that counts is that search's, with opposed moments and no net spin, and lies 0.04 eV below the state with no net spin from which the search began, which is part of its gain on relaxing. At a charge of −4 it found a state 0.16 eV lower, with a net moment of 2.0 μB, which isn't counted, since the host's atoms take moments in it.", "At a charge of −2 the defect was also relaxed from the structure and spin that it has in HSE06, which gave no clearly lower state that it holds tightly. At a charge of −3 the defect was also relaxed from the structure and spin that it has in HSE06, which gave no clearly lower state that it holds tightly.", "With r²SCAN+rVV10, VASP also relaxed the states that are stable or nearly so in a larger supercell, of 114 atoms whose images lie 14.4 Å apart, and corrected them likewise. That changed their energies by +0.13 eV at +2, −0.15 eV at +1, −0.19 eV at 0, −0.37 eV at −1 and −0.55 eV at −2. In that cell they and the perfect crystal were last relaxed with four k-points in place of one, which by itself changed their energies by up to 0.02 eV. But at +2 the run with four can't be used, as it didn't finish, moved the far atoms too or brought one of the defect's levels into a band. So the energy there is less sure, and takes that change from the nearest charge that has its own. DD-RSH-CAM wasn't run in that cell, and its energies at those charges are given the same changes. A still larger cell might move a level by up to as much again, either way. Any other charge takes the change of the nearest one that was repeated.", "As the Fermi level rises through the gap, the defect's charge goes from +1 to 0, then −1, then −2. (+1/0) lies 0.08 eV above the valence-band top and 1.30 eV below the conduction-band bottom. (0/−1) lies 0.44 eV above the valence-band top and 0.94 eV below the conduction-band bottom. (−1/−2) lies 0.82 eV above the valence-band top and 0.57 eV below the conduction-band bottom.", "Counting from the valence-band top, the study from r²SCAN+rVV10's energies, in HSE06's gap of 1.4 eV, has (+1/0) at 0.16 eV; (0/−1) at 0.52 eV; (−1/−2) at 0.87 eV. That puts (+1/0) 1.23 eV, (0/−1) 0.88 eV and (−1/−2) 0.53 eV below HSE06's conduction-band bottom.", "At a charge of 0, with two unpaired electrons and 71% of the atoms' spin on four Mo, it has 6 Se at 2.71 to 2.74 Å, where Mo had 6 Se at 2.51 Å. At a charge of +1, with one unpaired electron and 79% of the atoms' spin on six Mo, it has 6 Se at 2.72 to 2.76 Å, where Mo had 6 Se at 2.51 Å. At a charge of −1, with one unpaired electron and 85% of the atoms' spin on five Mo, it has 6 Se at 2.69 to 2.76 Å, where Mo had 6 Se at 2.51 Å. At a charge of −2, it has 6 Se at 2.70 to 2.75 Å and 2 Mo at 3.28 Å, where Mo had 6 Se at 2.51 Å and 2 Mo at 3.31 Å.", "The defect's own relaxation in DD-RSH-CAM gained 0.02 eV at +2, 0.01 eV at +1, 0.01 eV at 0, 0.02 eV at −1, 0.05 eV at −2, 0.13 eV at −3 and 0.01 eV at −4.", "At a charge of −2 the defect can capture a hole from the valence-band top, which frees 0.82 eV. The atoms then move, by 1.5 amu^½ Å in mass-weighted distance, and give 0.04 eV to phonons, so the emission peaks at 0.77 eV. They relax too little within the cell for the phonons' energy to be told from noise, but by a classical estimate the band is 0.11 eV wide at half its height at 300 K. As it came, that energy is 24 meV, for a Huang–Rhys factor of 1.8, which is only for information. The two states' parabolas cross 3.4 eV up, which is the classical barrier to capture without light. Any error in DD-RSH-CAM's gap passes into these energies. With so little relaxation the barrier can't be told from noise either. This hybrid's light, as it's calculated here, wasn't checked against measurement. This capture's relaxation rests on one k-point in the first supercell, and has no usable check on more. ", "The level (+1/0) lies so near the valence-band top that the charge +1 may not be stable."]}, "run_times": ["HSE06 single point, with a search for lower states, in our DFT code (54 atoms): 351 s on 8 vCPUs (AMD EPYC).", "HSE06 relaxation, with a search for lower states, in our DFT code, 11 runs (54 atoms): 194 to 8,240 s each on 8 vCPUs (AMD EPYC, Intel Xeon).", "HSE06 band edges of the host in our DFT code (6 atoms): 7 s on 16 vCPUs (AMD EPYC).", "HSE06 relaxation of the host's own cell in our DFT code (6 atoms): 10 s on 8 vCPUs (AMD EPYC).", "HSE06 band edges of the host in our DFT code (6 atoms): 25 s on 8 vCPUs (Intel Xeon).", "DD-RSH-CAM single point, with a search for lower states, in our DFT code (54 atoms): 367 s on 8 vCPUs (AMD EPYC).", "DD-RSH-CAM relaxation, with a search for lower states, in our DFT code, 12 runs (54 atoms): 278 to 6,116 s each on 8 vCPUs (AMD EPYC, Intel Xeon).", "DD-RSH-CAM band edges of the host in our DFT code (6 atoms): 7 s on 16 vCPUs (AMD EPYC).", "DD-RSH-CAM relaxation of the host's own cell in our DFT code (6 atoms): 13 s on 8 vCPUs (AMD EPYC).", "DD-RSH-CAM band edges of the host in our DFT code (6 atoms): 30 s on 8 vCPUs (Intel Xeon).", "HSE06 single point, with a search for lower states, in our DFT code (54 atoms): 21 s on one H100.", "DD-RSH-CAM single point, with a search for lower states, in our DFT code (54 atoms): 30 s on one H100.", "HSE06 single point of a reference in our DFT code, 2 runs (1 atoms): 11 to 15 s each on 8 vCPUs (AMD EPYC).", "r²SCAN+rVV10 single point, with a search for lower states, in our DFT code, 5 runs (54 atoms): 124 to 495 s each on 8 vCPUs (AMD EPYC, Intel Xeon).", "r²SCAN+rVV10 single point of a reference in our DFT code, 2 runs (1 atoms): 4 s each on 8 vCPUs (AMD EPYC).", "G₀W₀ of the host in our DFT code (6 atoms): 16 s on 16 vCPUs (AMD EPYC).", "G₀W₀ of a doped supercell in our DFT code (54 atoms): 68 s on 16 vCPUs (AMD EPYC)."]}